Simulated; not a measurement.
{"formula": "Ag2AlTi2S6", "space_group": "C2/m", "property": "altermagnetism and spin splitting", "method": {"name": "r²SCAN", "program": "dft", "known_error": "Its classing of a given order agreed with a second analysis for all 137 antiferromagnets in our tests, so it is as sure as the calculated order and structure."}, "notes": ["The remaining notes are on the crystal's structure and ground state.", "r²SCAN can choose the wrong magnetic order, or give one to a crystal that really has none."], "caution": "The crystal's structure or ground state is in some doubt; see the notes after the results.", "structure": {"cell": {"a": 6.095, "b": 10.654, "c": 8.071, "beta": 124.49}, "sites": [["Ag", "4g", 0, 0.1433, 0], ["Al", "2c", 0, 0, 0.5], ["Ti", "4h", 0, 0.3502, 0.5], ["S", "4i", 0.4942, 0, 0.719], ["S", "8j", 0.009, 0.1645, 0.3049]], "relaxed_in": "r²SCAN", "starting_structure": "a calculated one from the Alexandria database"}, "values": {"is_altermagnet": false, "largest_spin_moment_within_a_sphere_μB": 0.39}, "ground_state": {"method": "r²SCAN", "program": "dft", "energy_above_hull_meV_per_atom": 76, "magnetic_order": "antiferromagnetic"}, "notes_on_the_results": {"notes": ["In the calculated order, spins are parallel out to 3.19 Å, and opposed in all of the Ti–Ti pairs at 3.72 Å. The real crystal's pattern can be another.", "It isn't an altermagnet, since a translation takes one spin's atoms to the other's, which makes the two spins' bands the same at every k-point. None of the orders that were searched is one.", "The remaining notes are on the crystal's structure and ground state.", "The crystal's relaxation moved far from the starting structure.", "Without a U, the gap in r²SCAN of a compound with moments on an open d shell can be several times too narrow."]}}